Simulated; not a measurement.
{"formula": "VCl3", "space_group": "R-3", "property": "relaxed structure and ground state", "method": {"name": "LAK", "program": "VASP 6.6.1", "in_general": "The crystal is relaxed with density functional theory in VASP, a plane-wave PAW code, using LAK, a meta-GGA functional, with spin. DFT starts from a learned potential's guess (PET-MAD or PET-OMat) where that lies near the starting structure, and from the starting structure too where the guess goes far. A few collinear magnetic orders are tried wherever a moment survives, and the relaxation keeps the starting symmetry unless such an order lowers it. All this is at 0 K, for perfectly ordered crystals, without zero-point energy, spin–orbit coupling, a Hubbard U or long-range dispersion forces. VASP gives the energies, forces and stresses, and our own optimiser moves the atoms and the cell, with the stress corrected for the finite cutoff."}, "caution": "Some of these results are doubtful; see the notes after them.", "values": {"volume_Å3_per_atom": 23.3, "density_g_per_cm3": 2.8, "formation_energy_eV_per_atom": -1.759, "band_gap_eV": 0.81, "least_direct_gap_eV": 0.88, "magnetic_order": "ferromagnetic", "net_spin_moment_μB_per_formula_unit": 2.0, "largest_atomic_spin_moment_μB": 1.76}, "structure": {"cell": {"a": 6.116, "c": 17.266}, "sites": [["V", "6c", 0, 0, 0.1667], ["Cl", "18f", 0.0003, 0.349, 0.4219]], "relaxed_in": "LAK", "starting_structure": "a measured one from the Crystallography Open Database", "before_relaxation": {"space_group": "R-3", "cell": {"a": 6.012, "c": 17.34}, "sites": [["V", "6c", 0, 0, 0.1667], ["Cl", "18f", 0, 0.3333, 0.422]]}}, "measured": ["Measured at an unlisted temperature: a = 6.012 Å and c = 17.340 Å (Klemm and Krose, Zeitschrift für anorganische und allgemeine Chemie 253, 218, 1947; COD 1536707). Cells that old were often given in kX units, and so may be 0.2% too short. The relaxed volume is 3.0% larger. In the measured cell, the relaxed fractional coordinates put every atom within 0.10 Å of its measured place."], "notes_on_the_results": {"notes": ["Relaxed VCl₃: space group R-3, 8 atoms in the primitive cell, 23.30 Å³ per atom, 2.80 g/cm³", "Neighbours: V has 6 Cl (3 at 2.40 and 3 at 2.41 Å) [VCl₆ octahedron, angles 86 to 92°]. Cl has 2 V at 2.40 and 2.41 Å (94° apart). The shortest V–V distance is 3.53 Å.", "The strongest bonds, judged by their lengths, form layers, and the shortest contact between those is Cl–Cl at 3.65 Å.", "DFT ends in this structure both from the starting structure and from a learned potential's guess.", "Formation energy: −1.759 eV per atom, from bcc V (space group Im-3m, antiferromagnetic in LAK, unlike the real metal) and Cl₂ molecules.", "Magnetism: undecided, since the lowest states are too close to rank with confidence. One has opposed spins and no net moment, and the results here are for another, which is ferromagnetic, with a net moment of 2.00 μB per formula unit (μ₀M = 0.250 T). The moments within atomic spheres, whose radii are about 0.4 of each atom's shortest bond and so grow with it, are V 1.76 μB.", "This is the lowest state found from 12 collinear starts. On the structure relaxed from parallel spins, rougher runs with fewer k-points give the states these energies in meV per V, by the share of V–V pairs that are opposed: parallel, 0; none at 3.53 Å, all at 5.76 Å and all at 6.75 Å, +0.3; 1/3 at 3.53 Å, none at 5.76 Å and 1/3 at 6.75 Å, +1.2; 1/3 at 3.53 Å, all at 5.76 Å and 5/9 at 6.75 Å, +1.5; all at 3.53 Å, none at 5.76 Å and 2/3 at 6.75 Å, +16.5. With each relaxed and with the full k-points, the best other state lies 1.1 meV per V higher. In the rougher runs, an opposed order at +1.5 meV per V has a gap in LAK that is 0.24 eV wider than parallel spins'. The list leaves out further states, from +2.3 up.", "Band gap (LAK): 0.81 eV, indirect, from a point near k = (0.41, 0.01, 0.91) to the zone-boundary point k = (0, 0, 1.5). Both edges belong to the majority spin. The least direct gap within one spin is 0.88 eV, at the zone-boundary point k = (0, 0, 1.5). Here k is in the reciprocal axes of the conventional cell."]}, "run_times": {"this_calculation": ["VASP, LAK single point, 7 runs (light settings): from 1.7 min (8 atoms, 3×3×3 k-mesh, spin-polarised) to 6.1 min (16 atoms, 32 k-points, spin-polarised) on 4 vCPUs (AMD EPYC), summing to 22 min.", "VASP, LAK single point, 10 runs (spin-polarised): from 2.5 min (8 atoms, 128 k-points) to 1.8 h (32 atoms, 32 k-points) on 16 vCPUs (AMD EPYC), summing to 3.4 h.", "The learned potential PET-OMat, finite-difference Hessian to precondition DFT's relaxation, 10 runs: from 9 s (8 atoms) to 15 s (32 atoms) on 4 vCPUs (AMD EPYC), summing to 1.9 min.", "VASP, LAK relaxation, 7 runs (spin-polarised): from 3.1 min (8 atoms, 3×3×3 k-mesh, 5 steps) to 23 min (16 atoms, 18 k-points, 5 steps) on 16 vCPUs (AMD EPYC), summing to 68 min.", "VASP, LAK relaxation, 3 runs (spin-polarised): from 19 min (16 atoms, 64 k-points, 3 steps) to 2.9 h (32 atoms, 32 k-points, 4 steps) on 32 vCPUs (AMD EPYC), summing to 4.5 h.", "VASP, LAK single point with band energies (8 atoms, 128 k-points, bands at 173 k-points, spin-polarised): 8.7 min on 16 vCPUs (Intel Xeon).", "Together these used 220 vCPU-hours."]}}